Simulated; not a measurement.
{"formula": "C14H12O3", "space_group": "P-1", "property": "band gap", "method": {"name": "HSE06, without phonons or spin–orbit coupling, but for the values that name the coupling", "program": "dft", "known_error": "In our tests on crystals of molecules or rare-gas atoms, HSE06's gap was 2 to 4.6 eV narrower than our G₀W₀'s and 3.8 narrower than one measured band gap, though 0.3 above one edge of absorption."}, "structure": {"cell": {"a": 7.164, "b": 7.399, "c": 11.843, "alpha": 95.95, "beta": 96.78, "gamma": 115.46}, "sites": [["C", "2i", 0.0288, 0.0578, 0.1756], ["C", "2i", 0.0269, 0.8008, 0.3803], ["C", "2i", 0.07, 0.6703, 0.7962], ["C", "2i", 0.0718, 0.3156, 0.5397], ["C", "2i", 0.0918, 0.8594, 0.7767], ["C", "2i", 0.0975, 0.2225, 0.7252], ["C", "2i", 0.0696, 0.4381, 0.1353], ["C", "2i", 0.1753, 0.1671, 0.1083], ["C", "2i", 0.1889, 0.3552, 0.0877], ["C", "2i", 0.2854, 0.4476, 0.5638], ["C", "2i", 0.2576, 0.9389, 0.4035], ["C", "2i", 0.3118, 0.3491, 0.7501], ["C", "2i", 0.3178, 0.093, 0.0632], ["C", "2i", 0.4067, 0.4622, 0.6683], ["H", "2i", 0.0215, 0.6952, 0.542], ["H", "2i", 0.0851, 0.5848, 0.1189], ["H", "2i", 0.1659, 0.6093, 0.7586], ["H", "2i", 0.2048, 0.9457, 0.7261], ["H", "2i", 0.297, 0.4366, 0.0335], ["H", "2i", 0.2896, 0.0941, 0.3929], ["H", "2i", 0.326, -0.0567, 0.4915], ["H", "2i", 0.3565, 0.5394, 0.5008], ["H", "2i", 0.337, 0.8879, 0.3433], ["H", "2i", 0.4001, 0.3608, 0.8336], ["H", "2i", 0.426, 0.4369, 0.3124], ["H", "2i", 0.4625, 0.8463, 0.0253], ["O", "2i", 0.0047, 0.8697, 0.189], ["O", "2i", 0.3204, 0.9322, 0.0795], ["O", "2i", 0.4485, 0.2173, 0.0045]], "relaxed_in": "r²SCAN+rVV10", "starting_structure": "a measured one from the Crystallography Open Database"}, "values": {"band_gap_eV": 4.04, "gap_type": "direct", "valence_top_at": "Γ", "conduction_bottom_at": "Γ", "least_direct_gap_eV": 4.04, "band_gap_with_spin_orbit_eV": 4.04}, "ground_state": {"method": "r²SCAN+rVV10", "program": "dft", "energy_above_hull_meV_per_atom": 187, "band_gap_eV": 3.24, "magnetic_order": "none"}, "notes_on_the_results": {"notes": ["Spin–orbit coupling doesn't change the gap in r²SCAN on this structure, and so is taken not to change HSE06's.", "The remaining notes are on the crystal's structure and ground state.", "Its volume ends 7% smaller and its cell's c ends 7% shorter than in the measured structure from which it began. The calculation leaves out thermal and zero-point expansion."]}, "run_times": {"this_property": ["HSE06 single point with band energies (58 atoms, 18 k-points, bands at 6 k-points): 35 s on 32 vCPUs (Intel Xeon).", "r²SCAN single point, 2 runs (58 atoms): 7 s (18 k-points) and 29 s (90 k-points) on 16 vCPUs (Intel Xeon).", "r²SCAN single point with band energies, 2 runs (58 atoms, 18 k-points): 12 s (bands at 7 k-points) and 33 s (bands at 86 k-points) on 16 vCPUs (Intel Xeon).", "r²SCAN+SOC single point with band energies (58 atoms, 18 k-points, with a search for the band edges over many further k-points): 27 s on 16 vCPUs (Intel Xeon).", "Together these used 47 vCPU-minutes.", "Of these, the runs added for a study of the band edges with spin–orbit coupling (methods run: r²SCAN, r²SCAN+SOC) used 29 vCPU-minutes.", "A calculation may also rest on runs that weren't added for it."]}}